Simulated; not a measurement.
{"formula": "Ga3AlAs4", "space_group": "P-43m", "property": "relaxed structure and formation energy", "method": {"name": "r²SCAN", "program": "dft", "known_error": "On compounds other than oxides and halides in our tests, it missed measured formation enthalpies by 0.06 eV per atom and volumes by 1.6% on average. Its competing phases and elements may have used one too. Put on one zero, their energies agreed within 0.13 meV per atom in nine of ten, but about one magnetic run in fifty ended in another state."}, "notes": ["A learned potential took the relaxation's first steps, and DFT finished it. No distortion of lower symmetry was looked for, except any that an order of spins or orbitals brings, so the crystal may be unstable against one.", "The hull is built from a list of measured and predicted phases of these elements, in the same method. Most of those were relaxed by a learned potential and then loosely by DFT, which in a few left the potential's cell as it was.", "Our list of phases has no other structure of this formula, so none was compared.", "The gap in r²SCAN is typically 20 to 30% too narrow, by our tests."], "values": {"formation_energy_eV_per_atom": -0.494, "energy_above_hull_meV_per_atom": 3, "cohesive_energy_eV_per_atom": 3.44, "band_gap_eV": 1.3, "gap_is_direct": true, "least_direct_gap_eV": 1.3, "density_g_per_cm3": 4.88, "volume_Å3_per_atom": 22.79, "magnetic_order": "none", "dimensions_of_bonding": 3, "is_polar": false, "nearest_neighbours_Å": {"Al–As": 2.45, "Ga–As": 2.46}, "neighbours": {"Ga": "4 As at 2.46 Å [GaAs₄ tetrahedron]", "Al": "4 As at 2.45 Å [AlAs₄ tetrahedron]", "As": "1 Al at 2.45 Å and 3 Ga at 2.46 Å"}, "lowest_mixture_of_other_formulas": [{"formula": "GaAs", "space_group": "F-43m", "share_of_atoms": 0.75, "formation_energy_eV_per_atom": -0.454, "structure_is_from": "the Materials Project"}, {"formula": "AlAs", "space_group": "F-43m", "share_of_atoms": 0.25, "formation_energy_eV_per_atom": -0.626, "structure_is_from": "the Materials Project"}], "energy_above_that_mixture_meV_per_atom": 3}, "measured": ["Measured on Ga0.75Al0.25As (alloy, F-43m): band gap 1.81 eV (film, 300 K, direct, reflectivity)."], "structure": {"cell": {"a": 5.671}, "sites": [["Ga", "3c", 0, 0.5, 0.5], ["Al", "1a", 0, 0, 0], ["As", "4e", 0.2498, 0.2498, 0.2498]], "relaxed_in": "r²SCAN", "before_relaxation": {"source": "an ordered model of a disordered alloy, made by putting other elements into a structure from the Materials Project or the Crystallography Open Database and relaxing it with the learned potential PET-OMat", "space_group": "P-43m", "cell": {"a": 5.751}, "sites": [["Ga", "3c", 0, 0.5, 0.5], ["Al", "1a", 0, 0, 0], ["As", "4e", 0.2492, 0.2492, 0.2492]]}}, "notes_on_the_results": {"notes": ["Through its 4 As, Ga shares corners with 8 Ga (Ga–As–Ga 109°) and 4 Al. Through its 4 As, Al shares corners with 12 Ga.", "The formation energy is relative to α-Ga, fcc Al and black As (not its usual form).", "No moments survive from a start with parallel spins.", "The band gap is direct, at Γ."]}, "run_times": {"relaxation_and_ground_state": ["The learned potential PET-MAD, first guess at the structure, which DFT may not use (8 atoms): 15 s on 4 vCPUs (AMD EPYC).", "r²SCAN single point, 2 runs (8 atoms): 9 s (256 k-points) and 14 s (54 k-points, spin-polarised) on 4 vCPUs (Intel Xeon).", "r²SCAN relaxation (8 atoms, 54 k-points, 4 steps): 19 s on 4 vCPUs (Intel Xeon).", "r²SCAN single point with band energies, 2 runs (8 atoms, 54 k-points): 6 s (bands at 4 k-points) and 8 s (bands at 28 k-points) on 4 vCPUs (AMD EPYC).", "Together these used 4.7 vCPU-minutes."]}}